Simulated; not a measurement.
{"property": "core-level binding energies and their shifts (XPS)", "surface": "bare Ni(111)", "species": "What this step leaves on the surface.", "step": "Dissociative adsorption, on bare Ni(111): MoCl₅ dissociates at its bond to Cl", "equation": "MoCl₅ → MoCl₄* + Cl*", "notation": "A star marks what is bound to the surface.", "molecules": ["MoCl₅, molybdenum pentachloride"], "structure_from": "r²SCAN+rVV10 in our DFT code relaxed it, after a search with a learned potential. In that functional the step's energy is -5.46 eV, where a negative one is downhill. That doesn't show that the step occurs, and the product may have lower forms.", "series": ["Core levels after a step on several surfaces: MoCl₅ dissociates at its bond to Cl, changing the surface", "Core levels after a step on bare Ni(111): MCl₅ dissociates at its bond to Cl, changing the central atom M", "Core levels after a step on bare Ni(111): a precursor of Mo dissociates at its bond to Cl, changing the rest of the precursor"], "slab": "The slab was cut from the bulk crystal, with 4 atomic layers. The lowest 2 are held at the bulk's places. Here its cell has 64 Ni, Mo and 5 Cl in all, on 0.83 nm², which makes 1.20 of the added species per nm².", "definition": "A binding energy is the energy that takes one electron out of that atom's core shell, with the other electrons relaxed and the nuclei held, as in the main line of an X-ray photoelectron spectrum (XPS). It counts from the Fermi level. For a shift from a gas, the clean face's work function is added. A shift is this line less the other, so that a positive one is a higher binding energy. Its initial-state part is the change in the depth of the shell's Kohn–Sham level without a hole, and its final-state part is the rest, which is negative where the hole is better screened. Satellites, multiplets and vibrations are left out.", "method": "Plane-wave PAW DFT in VASP 6.6.1, in r²SCAN, RPBE and PBEsol, all on that one structure, with a cutoff of 450 eV, real-space projectors, Gaussian smearing of 0.15 eV, a shifted 3×3 mesh, and the Coulomb kernel cut off across the vacuum. The PAW files are Ni, Mo_sv and Cl_GW. Each energy is the difference of two self-consistent total energies, with and without the hole (ΔSCF). The hole is spherical and has no spin, and the rest of the core is frozen. The runs are spin-polarised, with a free moment. The electron goes to the Fermi level. Our own classical correction, for a charge and its mirror image with the calculated dipole, takes out the repulsion of the hole's periodic images. Charges are Bader's, from critic2, and count the hole's own. They're only a rough guide to a shift, since a hole makes its atom's basin swell, and the border between two atoms of one element moves easily. So a species' gain of Bader electrons overstates what the hole draws from the slab, most of all where its atom is bonded to the surface. A bond here is a distance within about 0.4 Å of the sum of two covalent radii.", "scale": "The calculation gives only differences, so each functional is made to match one measured line of each element, which no shift depends on: Mo 3d5/2 at 227.9 eV from the Fermi level in molybdenum (as given by the X-Ray Data Booklet); Cl 2p3/2 at 207.39 eV in HCl gas (as given by Beach, 1985); Ni 2p3/2 at 852.8 eV from the Fermi level in NiAl (as given by Hsu et al., 1988).", "known_errors": "Our lab check was on faces of metals, clean and with atoms or small molecules. r²SCAN missed 19 measured shifts of the substrate's own top atoms by 0.07 eV on average, or 20% of their mean size (RPBE by 0.06 eV and PBEsol by 0.06 eV), and by 0.1 at most, and had the right sign in 15 of the 15 of 0.2 eV or more. It missed 34 binding energies by 0.20 eV on average, or 0.05% (RPBE by 0.26 eV and PBEsol by 0.27 eV), and by 0.7 at most. In a change of those from one species or surface to another it missed by 0.29 eV, or 23% of the changes' mean size. That met our own marks. It had no case like this one, with such a species on this sort of substrate, so these values' errors may be larger. A transition metal's own line in a compound is less sure: r²SCAN missed 6 measured shifts of Ti, Cr, Fe and Co between gases by 0.45 eV on average, or 18% (HSE06 by 0.30 eV). The scale of Mo and Ni is set in a metallic crystal, and carries over to other materials less well. On such scales r²SCAN's binding energies of gases were off from measurements by -0.1 to +0.1 eV for Sn, -1.2 to -0.3 eV for Ti, -1.1 to -0.3 eV for Cr, +0.3 to +0.4 eV for Fe and +0.2 to +0.9 eV for Co (at most 0.3%), and no other element was tested. A distance between such a line and another element's has that error too, and shifts between like compounds should be surer. On the molecules by which we chose the PAW files, r²SCAN's shifts differed on average from those of all-electron PySCF, whose whole core relaxes, by 0.17 eV for Mo (3%; 4 molecules; 0.04 eV in the final-state part alone), 0.09 eV for Cl (3%; 7 molecules; 0.03 eV in the final-state part alone) and 0.08 eV for Ni (8%; 3 molecules; 0.23 eV in the final-state part alone). In tests on Al, Cu or Ru, a line moved by 0.02 eV on average and 0.07 at most with the holes twice as far apart, at the same coverage (6 holes, in PBEsol); by 0.01 eV on average and 0.02 at most with a finer k-mesh (6 holes, in PBEsol); by 0.04 eV on average and 0.14 at most with a cutoff of 600 eV and exact projectors (6 holes, in r²SCAN). At the top of a tall species the holes' distance moved one by 0.11 eV. No thicker slab of a metal was tested. No shift of a surface species from a free molecule was checked against measurements, and such a one also has the error of the face's vacuum level. The lines are for this coverage, and include the field of the species in the other cells. In three PBEsol tests outside metals, a quarter of the coverage moved a line by 0.14 to 0.37 eV, or 14 to 27% of the species' change to the vacuum level. A line also depends on its structure: bonds 0.02 Å shorter moved one molecule's Hf 4f by 0.22 eV.", "substrate": {"about": "Its own lines are of a hole in a supercell of 27 atoms of the bulk crystal, at the slab's calculated lattice. The scales' crystals have lattices of their own, so even a pure metal's line can differ a little from the one that sets its scale.", "binding_energy_eV": {"Ni 2p3/2": {"r²SCAN": 852.14, "RPBE": 852.08, "PBEsol": 852.1}}, "clean_face's_work_function_eV": {"r²SCAN": 4.94, "RPBE": 4.91, "PBEsol": 5.32}, "work_function_with_the_species_in_r²SCAN_eV": 4.97}, "lines": [{"line": "Mo 3d5/2", "atom": "Mo1", "which_is": "Mo in Cl4Mo, bonded to 4 Cl, and to 3 Ni of the surface", "atoms_like_it_with_itself": 1, "bond_lengths_ang": {"Cl": [2.43, 2.43, 2.46, 2.46], "surface Ni": [2.27, 2.78, 2.78]}, "height_over_the_clean_face's_outermost_heavy_atom_ang": 2.0, "doubt": "The atom has a moment, so its measured line is split by the hole's spin, and this is only about the mean of those parts.", "binding_energy_eV": {"r²SCAN": 228.0, "RPBE": 227.99, "PBEsol": 228.04}, "shifts": [{"from": "free Mo(CO)6's Mo bonded to 6 C", "eV": {"r²SCAN": -1.91, "RPBE": -1.82, "PBEsol": -1.43}, "initial-state_part_in_r²SCAN_eV": 1.0, "final-state_part_in_r²SCAN_eV": -2.91}], "in_r²SCAN": {"bader_charge_without_and_with_the_hole_e": [1.26, 0.99], "species'_gain_of_bader_electrons_with_the_hole": 1.09, "moment_without_and_with_the_hole_muB": [1.85, 2.11], "correction_for_the_hole's_images_already_included_eV": 0.0}}, {"line": "Cl 2p3/2", "atom": "Cl2", "which_is": "Cl, bonded to 3 Ni of the surface", "atoms_like_it_with_itself": 1, "bond_lengths_ang": {"surface Ni": [2.29, 2.31, 2.31]}, "height_over_the_clean_face's_outermost_heavy_atom_ang": 1.8, "binding_energy_eV": {"r²SCAN": 198.53, "RPBE": 198.48, "PBEsol": 198.51}, "shifts": [{"from": "free HCl's Cl bonded to H", "eV": {"r²SCAN": -3.92, "RPBE": -4.0, "PBEsol": -3.55}, "initial-state_part_in_r²SCAN_eV": 0.46, "final-state_part_in_r²SCAN_eV": -4.38}], "in_r²SCAN": {"bader_charge_without_and_with_the_hole_e": [-0.49, -0.02], "species'_gain_of_bader_electrons_with_the_hole": 0.64, "correction_for_the_hole's_images_already_included_eV": -0.01}}, {"line": "Cl 2p3/2", "atom": "Cl3", "which_is": "Cl in Cl4Mo, bonded to Mo, and to 2 Ni of the surface", "atoms_like_it_with_itself": 2, "bond_lengths_ang": {"Mo": [2.46], "surface Ni": [2.38, 2.58]}, "height_over_the_clean_face's_outermost_heavy_atom_ang": 2.2, "binding_energy_eV": {"r²SCAN": 198.57, "RPBE": 198.55, "PBEsol": 198.59}, "shifts": [{"from": "free HCl's Cl bonded to H", "eV": {"r²SCAN": -3.88, "RPBE": -3.93, "PBEsol": -3.47}, "initial-state_part_in_r²SCAN_eV": 0.4, "final-state_part_in_r²SCAN_eV": -4.28}], "in_r²SCAN": {"bader_charge_without_and_with_the_hole_e": [-0.56, -0.04], "species'_gain_of_bader_electrons_with_the_hole": 0.67, "correction_for_the_hole's_images_already_included_eV": -0.01}}, {"line": "Cl 2p3/2", "atom": "Cl4", "which_is": "Cl in Cl4Mo, bonded to Mo, and to Ni of the surface", "atoms_like_it_with_itself": 2, "bond_lengths_ang": {"Mo": [2.43], "surface Ni": [2.3]}, "height_over_the_clean_face's_outermost_heavy_atom_ang": 2.4, "binding_energy_eV": {"r²SCAN": 198.4, "RPBE": 198.38, "PBEsol": 198.42}, "shifts": [{"from": "free HCl's Cl bonded to H", "eV": {"r²SCAN": -4.05, "RPBE": -4.1, "PBEsol": -3.64}, "initial-state_part_in_r²SCAN_eV": 0.16, "final-state_part_in_r²SCAN_eV": -4.21}], "in_r²SCAN": {"bader_charge_without_and_with_the_hole_e": [-0.55, -0.03], "species'_gain_of_bader_electrons_with_the_hole": 0.68, "correction_for_the_hole's_images_already_included_eV": -0.01}}, {"line": "Ni 2p3/2", "atom": "Ni5", "which_is": "surface Ni bonded to 9 Ni, and to Cl and Mo of the species", "atoms_like_it_with_itself": 2, "bond_lengths_ang": {"Ni": "2.44 to 2.55", "species Cl": [2.3], "species Mo": [2.78]}, "height_over_the_clean_face's_outermost_heavy_atom_ang": 0.1, "doubt": "The atom has a moment, so its measured line is split by the hole's spin, and this is only about the mean of those parts.", "binding_energy_eV": {"r²SCAN": 852.04, "RPBE": 851.95, "PBEsol": 851.98}, "shifts": [{"from": "the substrate's own line", "eV": {"r²SCAN": -0.11, "RPBE": -0.13, "PBEsol": -0.12}, "initial-state_part_in_r²SCAN_eV": -0.14, "final-state_part_in_r²SCAN_eV": 0.03}], "in_r²SCAN": {"bader_charge_without_and_with_the_hole_e": [0.11, 0.24], "moment_without_and_with_the_hole_muB": [0.77, -0.03], "correction_for_the_hole's_images_already_included_eV": 0.0}}, {"line": "Ni 2p3/2", "atom": "Ni6", "which_is": "surface Ni bonded to 9 Ni, and to Cl of the species", "atoms_like_it_with_itself": 7, "bond_lengths_ang": {"Ni": "2.43 to 2.51", "species Cl": [2.58]}, "height_over_the_clean_face's_outermost_heavy_atom_ang": 0.0, "doubt": "The atom has a moment, so its measured line is split by the hole's spin, and this is only about the mean of those parts.", "binding_energy_eV": {"r²SCAN": 851.75, "RPBE": 851.64, "PBEsol": 851.66}, "shifts": [{"from": "the substrate's own line", "eV": {"r²SCAN": -0.39, "RPBE": -0.44, "PBEsol": -0.44}, "initial-state_part_in_r²SCAN_eV": -0.31, "final-state_part_in_r²SCAN_eV": -0.08}], "in_r²SCAN": {"bader_charge_without_and_with_the_hole_e": [0.12, 0.24], "moment_without_and_with_the_hole_muB": [0.83, -0.03], "range_of_the_like_atoms'_initial-state_shifts_from_this_one_eV": [-0.02, 0.11], "correction_for_the_hole's_images_already_included_eV": 0.0}}, {"line": "Ni 2p3/2", "atom": "Ni7", "which_is": "surface Ni bonded to 9 Ni, and to Mo of the species", "atoms_like_it_with_itself": 1, "bond_lengths_ang": {"Ni": "2.31 to 2.49", "species Mo": [2.27]}, "height_over_the_clean_face's_outermost_heavy_atom_ang": -0.2, "doubt": "The atom has a moment, so its measured line is split by the hole's spin, and this is only about the mean of those parts.", "binding_energy_eV": {"r²SCAN": 852.43, "RPBE": 852.44, "PBEsol": 852.49}, "shifts": [{"from": "the substrate's own line", "eV": {"r²SCAN": 0.29, "RPBE": 0.36, "PBEsol": 0.39}, "initial-state_part_in_r²SCAN_eV": -0.05, "final-state_part_in_r²SCAN_eV": 0.34}], "in_r²SCAN": {"bader_charge_without_and_with_the_hole_e": [-0.19, 0.01], "moment_without_and_with_the_hole_muB": [0.51, 0.05], "correction_for_the_hole's_images_already_included_eV": 0.0}}], "agreement_of_the_functionals": {"shifts_whose_sign_they_agree_on": 7, "shifts_whose_sign_they_disagree_on": 0, "their_mean_span": "0.29 eV, or 14% of the shifts' mean size"}, "clean_face's_top_atoms'_binding_energies_in_r²SCAN_eV": ["Ni bonded to 9 Ni, 0.0 Å deep: 851.83", "Ni bonded to 12 Ni, 2.0 Å deep: 852.06"], "structure": {"about": "In Å, with z along the outward normal. The atoms with lines are numbered, and the rest of the species and the slab's nearest atoms follow.", "cell_ang": [[9.801, 0.0, 0.0], [-4.901, 8.488, 0.0], [0.0, 0.0, 19.0]], "atoms": ["Mo1 0.00 0.00 0.00", "Cl2 5.39 -2.54 -0.19", "Cl3 0.64 2.36 0.21", "Cl4 -2.32 0.65 0.35", "Ni5 -2.00 0.30 -1.90", "Ni6 -0.75 2.42 -1.97", "Ni7 0.45 0.26 -2.21", "Cl 2.36 -0.69 0.18", "Cl -0.64 -2.32 0.36", "Ni 6.62 -1.83 -2.00", "Ni -0.75 -1.88 -1.90", "Ni -0.77 0.99 -4.03", "Ni 5.38 -3.97 -2.01", "Ni 4.15 -1.84 -2.01", "Ni 0.47 -1.16 -4.03", "Ni 1.71 0.99 -4.02", "Ni 1.69 2.39 -1.93", "Ni 2.92 0.28 -1.94", "Ni -4.45 0.31 -2.04", "Ni -3.22 2.42 -2.00", "Ni -2.00 4.50 -2.03", "Ni -1.97 3.10 -3.98", "Ni 0.47 3.12 -3.97", "Ni 1.72 -1.85 -1.96", "Ni -1.97 -1.14 -3.93", "Ni -3.20 0.98 -4.00", "Ni -4.42 4.50 -2.00", "Ni -6.86 4.49 -2.04", "Ni 2.94 -1.14 -3.97", "Ni -0.75 5.23 -4.01", "Ni -4.42 -1.14 -4.01"]}, "run_times": ["the ground state of a slab in VASP, in PBEsol and then RPBE and then r²SCAN (70 atoms): 5,237 s on 16 vCPUs (Intel Xeon).", "a core hole of a slab in VASP, in PBEsol and then RPBE and then r²SCAN, 7 runs (70 atoms): 4,605 to 5,747 s each on 16 vCPUs (AMD EPYC, Intel Xeon)."]}